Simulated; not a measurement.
{"step": "cyclo[C(CC)CCHCHCH]* → CCHCHCHCCC*", "face": "NiAl(110)", "about": "Part of a network of reactions for the thermal atomic layer deposition of NiAl on itself. The slab was cut from the crystal at rev-vdW-DF2's lattice (a = 2.881 Å), and is 6.2 Å thick, with its lowest 50% of atoms held and Al and Ni outermost. In rev-vdW-DF2 it had the lowest surface energy of 8 endings of 5 low-index faces that aren't polar, each in its smallest cell, at chemical potentials midway between those of the film's equilibria with its two neighbouring solids. In rev-vdW-DF2's tests of this slab with Cl, CO and an adatom, a finer k-mesh than the energies' moved an energy of adsorption by up to 0.02 eV (1.2%), a wider cell (where the site was the same) by 0.01 eV (1.1%), and more held layers by 0.04 eV (2.9%), where the percentages are of those energies' mean size.", "method": "Plane-wave PAW DFT in our DFT code. rev-vdW-DF2 made the structures and vibrations, from starts that learned potentials proposed, and r²SCAN+rVV10, optB88-vdW and RPBE are single points on those structures. optB88-vdW is close kin to rev-vdW-DF2, so their agreement shows little, and RPBE has no dispersion, so it binds large fragments too weakly. A star marks what is adsorbed. Each fragment is alone in its cell on a clean face, where a film that grows is crowded and rough. Energies are electronic, with no zero-point energy unless they say so. The slab is Al32Ni32, with its lowest 32 atoms held, in a cell of 0.94 nm² by 25 Å, with a dipole correction. Its k-mesh is 2×2 shifted for structures and 3×3 for energies, which are extrapolated from a Gaussian smearing of 0.2 eV. Each energy had a search for lower electronic states. rev-vdW-DF2's also tested for a magnet, and the other methods have spin only where it found one. Wavenumbers are with the slab held still, so by the reduced mass the stretch of a bond to one of its atoms is too low, by up to about half where that atom is much the lighter. Reactants and products are each at their lowest found, and apart, from runs that aren't among those timed here. Atoms count as bonded within 1.22 times the sum of their covalent radii plus 0.1 Å, and hollows of different stacking aren't told apart.", "search": "The learned potential PET-MAD began 18 scans and 40 guesses with the bonds half made, and refined the lowest, which it also tried at 24 other places. Another learned potential climbed from 32 copies of the lowest tops. DFT tried 4 of the lowest paths, and a lower one may exist. Moves between sites and conformers are taken to be faster than the step. One calculator jumped between all these structures, which is the likely cause of any warning on its trajectory's energy.", "known_errors": ["Against 15 barriers of small molecules on Ru, Rh, Ir and NiAl, derived from measurements (three are those of functionals that match molecular beams, one of them RPBE), the mean absolute error was 0.41 eV (46% of the mean size) in rev-vdW-DF2, 0.50 (55%) in r²SCAN+rVV10, 0.35 (39%) in optB88-vdW and 0.16 (18%) in RPBE. On average rev-vdW-DF2 put the 7 from the gas 0.56 eV (77%) too low, the 5 splittings on the surface 0.29 eV (31%) too low and the 3 recombinations 0.28 eV (22%) too high. In rev-vdW-DF2, 29 differences between them of over 0.2 eV (0.87 on average) were 58% off, and 86% had the right sign. So rev-vdW-DF2 missed our pass mark (0.2 eV and 25%, with differences under 50% off and 85% right in sign). RPBE met it. Trends between faces are barely tested. No measured case had a halogen, a precursor or a large ligand, or was on Mo or a silicide.", "A random 162 steps were searched again on PET-MAD alone, about three times as hard and from another seed. In rev-vdW-DF2 its top was over 0.1 eV lower (about 14% of a typical barrier) in 24, and that much higher in 11. Only 10 of the lower ones were converged saddles that lead to the products, and those were at most 0.5 eV lower.", "As a test of the program alone, VASP made r²SCAN+rVV10 single points on the same structures for 1099 steps of smaller fragments without spin. Its barriers differed from our DFT code's by a mean 0.004 eV (0.6% of their mean size), and by at most 0.03."], "outcome": "The top is a saddle that was converged on DFT's forces, with a negative curvature along its mode. DFT relaxations from its two sides gave the structures before and after it. Those could stop at 0.05 eV/Å, so either may be a shelf and no true minimum.", "top_above_the_reactants_eV": {"rev-vdW-DF2": 1.49, "r²SCAN+rVV10": 1.51, "optB88-vdW": 1.53, "RPBE": 1.4, "range": "0.13 eV, 9% of their mean size (0.04 eV without RPBE)"}, "reaction_energy_eV": {"rev-vdW-DF2": 0.63, "r²SCAN+rVV10": 0.58, "optB88-vdW": 0.64, "RPBE": 0.66, "range": "0.08 eV, 13% of their mean size (0.06 eV without RPBE)", "signs": "agree"}, "rates": {"about": "By transition-state theory, at kT/h over the highest in free energy of the top and the two sides, with no tunnelling, diffusion or count of equivalent paths. Where two fragments meet, a constant is per site, and is to be multiplied by both coverages. The adsorbate's atoms vibrate harmonically on a rigid slab, with imaginary modes and those under 50 cm⁻¹ raised to that, which understates the entropy of what is loosely bound.", "°C": [200, 300, 400], "forward": {"rev-vdW-DF2_zero_point_change_to_the_top_eV": -0.09, "rev-vdW-DF2_prefactor_over_the_top_at_300_°C_per_s": "1.4e+13", "log10_rate_constant_per_s": {"rev-vdW-DF2": [-1.9, 0.8, 2.7], "r²SCAN+rVV10": [-2.0, 0.7, 2.6], "optB88-vdW": [-2.3, 0.5, 2.5], "RPBE": [-0.8, 1.7, 3.5], "range": [1.5, 1.2, 1.0], "range_without_RPBE": [0.4, 0.3, 0.2]}}, "backward": {"rev-vdW-DF2_zero_point_change_to_the_top_eV": -0.04, "rev-vdW-DF2_prefactor_over_the_top_at_300_°C_per_s": "1.3e+13", "log10_rate_constant_per_s": {"rev-vdW-DF2": [4.2, 5.8, 6.9], "r²SCAN+rVV10": [3.6, 5.3, 6.5], "optB88-vdW": [4.0, 5.6, 6.8], "RPBE": [5.6, 7.0, 7.9], "range": [2.0, 1.7, 1.4], "range_without_RPBE": [0.6, 0.5, 0.4]}}}, "in_rev-vdW-DF2": {"apart": {"cyclo[C(CC)CCHCHCH]*": "C to 1 Al and 2 Ni; C to 1 Al and 1 Ni (×2); C to 1 Al", "CCHCHCHCCC*": "C to 1 Al and 2 Ni; C to 1 Ni; C to 1 Al and 1 Ni; C to 2 Al and 2 Ni"}, "along_the_path": {"before": {"eV_against_the_top_on_the_structures_mesh": -1.02, "parting_C3–C4_Å": 1.49, "bonded": "C to 1 Al and 2 Ni; C to 1 Al and 1 Ni (×2); C to 1 Al"}, "top": {"eV_against_the_top_on_the_structures_mesh": 0.0, "parting_C3–C4_Å": 2.26, "bonded": "C to 1 Al and 2 Ni (×2); C to 1 Al and 1 Ni; C to 1 Al"}, "after": {"eV_against_the_top_on_the_structures_mesh": -0.5, "parting_C3–C4_Å": 2.98, "bonded": "C to 2 Al and 2 Ni (×2); C to 1 Al and 1 Ni; C to 1 Al"}}, "at_the_top": {"bonds_to_the_slab_Å": {"C1–Ni(s)": [1.87, 2.1], "C1–Al(s)": [2.16], "C2–Ni(s)": [2.08], "C2–Al(s)": [2.34], "C3–Al(s)": [2.17], "C4–Ni(s)": [1.9, 2.03], "C4–Al(s)": [2.14]}, "own_bonds_Å": {"C1–C2": 1.31, "C2–C3": 1.38, "C4–C5": 1.41, "C5–C7": 1.39, "C3–C9": 1.38, "C7–C9": 1.4}, "bader_charge_e": -2.09, "bader_charges_e": {"C1": -0.65, "C2": -0.5, "C3": -0.35, "C4": -0.73, "C5": -0.01, "C7": -0.01, "C9": 0.02}, "work_function_eV": {"clean": 4.89, "with_it": 4.32}, "d_band_centre_of_the_bonded_atoms_when_clean_eV": -1.53, "largest_move_of_a_slab_atom_Å": 0.18, "wavenumbers_cm-1": "263i 71 141 186 224 265 272 291 368 393 424 459 506 561 699 777 812 887 936 1060 1108 1157 1243 1337 1424 1482 1673 3044 3061 3118", "structure_Å": "C1 0.00 0.00 1.11; C2 -0.19 -1.23 1.55; C3 -0.08 -2.50 2.08; C4 1.12 -4.22 1.26; C5 1.18 -4.78 2.55; H6 1.69 -5.73 2.67; C7 0.58 -4.17 3.65; H8 0.63 -4.60 4.64; C9 -0.03 -2.93 3.39; H10 -0.40 -2.30 4.20; Al(s) 1.48 -1.02 -0.08; Ni(s) 0.52 1.38 -0.03; Ni(s) -1.33 -0.99 -0.18; Al(s) -0.47 -3.34 0.12; Ni(s) 2.17 -3.45 -0.12; Ni(s) 0.53 -5.62 -0.09"}}, "run_times": ["a search for a fragment's poses with the learned potential PET-MAD (74 atoms): 529 s on 16 vCPUs (AMD EPYC).", "a search for a step's saddles with the learned potential PET-MAD (74 atoms): 793 s on 16 vCPUs (AMD EPYC).", "rev-vdW-DF2 search for a saddle and its ends in our DFT code, with the learned potential PET-MAD choosing the steps, 2 runs (74 atoms): 371 to 768 s each on 16 vCPUs (AMD EPYC).", "rev-vdW-DF2 relaxation of a slab in our DFT code (64 atoms): 23 s on 16 vCPUs (AMD EPYC).", "rev-vdW-DF2 single point on a slab in our DFT code, with a search for lower electronic states, 3 runs (64 to 74 atoms): 12 to 290 s each on 16 vCPUs (AMD EPYC).", "r²SCAN+rVV10 single point on a slab in our DFT code, with a search for lower electronic states, 2 runs (64 to 74 atoms): 68 to 180 s each on 16 vCPUs (AMD EPYC).", "optB88-vdW single point on a slab in our DFT code, with a search for lower electronic states, 2 runs (64 to 74 atoms): 25 to 55 s each on 16 vCPUs (AMD EPYC).", "RPBE single point on a slab in our DFT code, with a search for lower electronic states, 2 runs (64 to 74 atoms): 17 to 43 s each on 16 vCPUs (AMD EPYC).", "searches for saddles and their ends with a learned potential, and not DFT (74 atoms): 13 s on one shared H100.", "rev-vdW-DF2 force constants of an adsorbate by finite differences in our DFT code, 2 runs (74 atoms): 339 to 493 s each on 16 vCPUs (AMD EPYC)."]}